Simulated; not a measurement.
{"formula": "MoCr5Si2", "space_group": "P-4m2", "property": "optical response and colour of a metal", "method": {"name": "r²SCAN", "program": "dft", "known_error": "In our tests on 21 metals, its reflectance near 633 nm missed the measured one by 4 percentage points in the median, but by 19 to 28 in copper, TiN and AuAl₂, and in an earlier test by 38 in VN."}, "notes": ["The spectrum is that of independent particles, without local fields or spin–orbit coupling. The free electrons' damping isn't calculated, but taken as 0.1 eV. The transitions between bands are smeared by 0.1 eV, and their lifetimes, which would smooth peaks and dips, are left out.", "A reflectance is a flat surface's at normal incidence, and the colour is that of its mirror reflection in daylight. They and ε are means over polarisations. The film is free-standing and has that mean ε, and the sunlight is AM1.5G. The sphere is far smaller than the wavelength, and a value for a range is a mean over photon energy.", "These are the figures of the magnetic order that is given, and can change much with that order. The plasma energy and colour can be far off if the moments are false. Its magnetic order, with its orbitals, has less symmetry than the structure, and so adds to any difference between polarisations. Domains, or warmth, would average that part out.", "The lowest plasmon is taken as the first energy at which ε₁ rises through zero with an ε₂ under 2, or under 5 if that zero is sharp. The strongest peak of energy loss can lie far higher. Over 8 eV ε₁ often grazes zero, so the plasmon can be many eV wide, and another zero could have counted. Its energy hasn't been tested against measurement.", "The remaining notes are on the crystal's structure and ground state.", "r²SCAN puts the magnetic metals Cr, Fe and Co too low in energy beside many of their compounds, so one that has been made can seem unstable, most of all where that element is among its competing phases.", "r²SCAN can give a metal moments that are too large, or that the real one lacks, and can choose the wrong order."], "caution": "The crystal's structure or ground state is in some doubt; see the notes after the results.", "values": {"unscreened_plasma_energy_of_free_electrons_eV": 4.28, "polarisation_of_plasmon_and_onset": "along c", "lowest_plasmon_eV": 22.05, "interband_onset_eV": null, "reflectance_percent": {"450 nm": 59, "550 nm": 59, "633 nm": 61, "650 nm": 61}, "permittivity_at_633_nm": {"ε1": 3.5, "ε2": 36}, "interband_ε2": {"0.5 eV": 40, "0.75 eV": 38, "1 eV": 37, "1.25 eV": 38, "1.5 eV": 36, "2 eV": 34, "3 eV": 23, "5 eV": 9.9}, "colour_CIELAB": {"L*": 82, "a*": 1, "b*": 1, "C*": 1}, "sunlight_absorbed_by_an_opaque_piece_percent": 39, "daylight_through_a_10_nm_film_percent": 13, "width_of_hyperbolic_range_eV": null, "absorption_of_a_small_sphere_in_water_um2_per_um3": {"400 to 700 nm": 9.2, "700 to 1350 nm": 3.3}, "mean_interband_ε2_from_800_to_2500_nm": 37}, "structure": {"cell": {"a": 4.583, "c": 4.637}, "sites": [["Mo", "1a", 0, 0, 0], ["Cr", "1d", 0, 0, 0.5], ["Cr", "4k", 0.253, 0.5, 0.2491], ["Si", "2g", 0, 0.5, 0.7394]], "relaxed_in": "r²SCAN", "starting_structure": "a calculated one from the Open Quantum Materials Database"}, "ground_state": {"method": "r²SCAN", "program": "dft", "energy_above_hull_meV_per_atom": 43, "magnetic_order": "antiferromagnetic"}, "notes_on_the_results": {"notes": ["The free electrons' plasma energy is 4.28 eV (4.1 across c and 4.7 along c). The plasmon is given for light polarised along c, where the crystal conducts best. That polarisation's ε₁ first rises through zero at 0.96 eV, but with an ε₂ of 42 that is too damped to count as a plasmon. The lowest zero that is sharp, or has little loss, is the plasmon at 22.05 eV.", "For light polarised along c, the ε₂ of the transitions between bands is already over 1 at 0.3 eV, the lowest energy that is looked at, so no onset is given. A clear window, in which it stays under 1 just above the plasmon, is looked for only where the plasmon lies under 5 eV.", "At 633 nm, depending on the polarisation, the reflectance runs from 59 to 63%, a contrast of 4 points.", "The absorption of a small sphere of it in water has no strong, clear peak between 0.5 and 5 eV, but rises to 54 μm² per μm³ by 5 eV. The sphere's plasmon needs ε₁ near −3.5 and a small ε₂.", "From 1.99 eV to 2.76 eV, ε₁ is negative for one polarisation and positive for another, and that is the widest of several such stretches. But to count as hyperbolic it has to be larger in size than ε₂ in both, and no such range is 0.05 eV wide. Within that stretch it comes nearest at 2.46 eV, where ε is 1.8 + 30i across c and −3.4 + 27i along c.", "The order of its spins splits polarisations that the structure makes alike, so its contrast between polarisations and any hyperbolic range may owe something to that order, and aren't given as values.", "The remaining notes are on the crystal's structure and ground state.", "In its magnetic order, a distortion strains the crystal by up to 0.2%, which is averaged out in the structure that is given."]}, "run_times": {"this_property": ["r²SCAN single point with independent-particle optics (8 atoms, 896 k-points, 448-point k-mesh for the optics, 110 bands, k·p interpolation between the k-points, spin-polarised): 1.9 min on 16 vCPUs (AMD EPYC)."]}}